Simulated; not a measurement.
{"formula": "HfPdGa", "space_group": "P6_3/mmc", "property": "relaxed structure and formation energy", "method": {"name": "r²SCAN", "program": "dft", "known_error": "On alloys and other crystals with few anions or none in our tests, it missed measured formation enthalpies by 0.05 eV per atom and volumes by 1.5% on average. Its competing phases and elements may have used any of our builds. Put on one zero, their energies agreed within 0.13 meV per atom in nine of ten, but about one magnetic run in fifty ended in another state."}, "notes": ["A learned potential took the relaxation's first steps, and DFT finished it. No distortion of lower symmetry was looked for, except any that an order of spins or orbitals brings, so the crystal may be unstable against one.", "The values with spin–orbit coupling rest on a further run, with no atom moved and the spins started along c. All the others leave it out.", "The hull is built from a list of measured and predicted phases of these elements, in the same method. Most of those were relaxed by a learned potential and then loosely by DFT, which in a few left the potential's cell as it was.", "In our tests the cohesive energies of 22 transition metals missed by 0.4 eV per atom on average, and a compound carries its elements' errors in proportion.", "The states at the Fermi level are averaged over about 0.1 eV.", "The formation energy is relative to hcp Hf, fcc Pd (ferromagnetic in r²SCAN, unlike the real metal; the moments lower that metal by about 10 meV per Pd atom) and α-Ga."], "caution": "Some of these results are doubtful; see the notes after them.", "values": {"formation_energy_eV_per_atom": -0.7, "energy_above_hull_meV_per_atom": 54, "cohesive_energy_eV_per_atom": 5.13, "band_gap_eV": 0.0, "states_at_fermi_level_per_eV_per_atom": 0.41, "unenhanced_sommerfeld_coefficient_mJ_per_K2_per_mol_of_atoms": 0.97, "density_g_per_cm3": 11.69, "volume_Å3_per_atom": 16.79, "magnetic_order": "antiferromagnetic", "kind_of_order_is_decided_in_this_method": false, "net_moment_μB_per_formula_unit": 0.0, "formation_energy_with_spin_orbit_eV_per_atom": -0.697, "band_gap_with_spin_orbit_eV": 0.0, "states_at_fermi_level_with_spin_orbit_per_eV_per_atom": 0.42, "dimensions_of_bonding": 3, "is_polar": false, "nearest_neighbours_Å": {"Pd–Ga": 2.57, "Hf–Hf": 2.94}, "neighbours": {"Hf": "2 Hf at 2.94 Å, 6 Pd at 2.96 Å and 6 Ga at 2.96 Å", "Pd": "5 Ga (3 at 2.57 and 2 at 2.94 Å) and 6 Hf at 2.96 Å", "Ga": "5 Pd (3 at 2.57 and 2 at 2.94 Å) and 6 Hf at 2.96 Å"}, "shortest_distances_of_other_pairs_Å": {"Pd–Pd": 3.9, "Ga–Ga": 3.9}, "lowest_mixture_of_other_formulas": [{"formula": "Hf2PdGa2", "space_group": "P4/mbm", "share_of_atoms": 0.714, "formation_energy_eV_per_atom": -0.692, "structure_is_from": "Alexandria"}, {"formula": "HfPd3", "space_group": "P6_3/mmc", "share_of_atoms": 0.191, "formation_energy_eV_per_atom": -0.881, "structure_is_from": "the Materials Project"}, {"formula": "PdGa", "space_group": "P2_13", "share_of_atoms": 0.095, "formation_energy_eV_per_atom": -0.656, "structure_is_from": "the Materials Project"}], "energy_above_that_mixture_meV_per_atom": 24}, "measured": ["Measured on HfGaPd (P-62c): volume 16.99 Å³/atom (293 K, diffraction)."], "structure": {"cell": {"a": 4.447, "c": 5.883}, "sites": [["Hf", "2a", 0, 0, 0], ["Pd", "2c", "1/3", "2/3", 0.25], ["Ga", "2d", "1/3", "2/3", 0.75]], "relaxed_in": "r²SCAN", "before_relaxation": {"source": "a calculated one from the Alexandria database", "space_group": "P6_3/mmc", "cell": {"a": 4.51, "c": 5.801}, "sites": [["Hf", "2a", 0, 0, 0], ["Pd", "2c", "1/3", "2/3", 0.25], ["Ga", "2d", "1/3", "2/3", 0.75]]}}, "notes_on_the_results": {"notes": ["The crystal lies 54 meV per atom above another structure of this formula, one built by analogy with a form of HfPdGe, in space group P2_1/m. That structure has a formation energy of −0.755 eV per atom and 16.8 Å³ per atom, and is listed with 18 atoms in its primitive cell. On its own mesh of k-points, that structure's gap is zero in r²SCAN.", "Another structure of this formula, a measured one (COD 8102958) in space group P-62c, lies 49 meV per atom below the crystal.", "The relaxed crystal is itself among the listed phases, one built by analogy with a form of TiPdGa.", "The magnetic order is undecided, since the lowest states are too close to rank with confidence. Only some starts reach its moments, and DFT often gives such a metal moments that the real one lacks, so this one's may not be real."]}, "run_times": {"relaxation_and_ground_state": ["The learned potential PET-MAD, first guess at the structure, which DFT may not use (6 atoms): 13 s on 4 vCPUs (AMD EPYC).", "r²SCAN single point, 14 runs: from 10 s (6 atoms, 384 k-points, light settings) to 73 s (12 atoms, 192 k-points, spin-polarised, light settings) on 4 vCPUs (Intel Xeon), summing to 9.8 min.", "r²SCAN relaxation, 7 runs: from 10 s (6 atoms, 486 k-points, spin-polarised, 6 steps) to 2.4 min (12 atoms, 864 k-points, spin-polarised, 2 steps) on 16 vCPUs, summing to 6.0 min.", "r²SCAN single point with band energies (12 atoms, 864 k-points, bands at 193 k-points, spin-polarised): 2.2 min on 16 vCPUs (Intel Xeon).", "r²SCAN single point with density of states (12 atoms, 128 k-points, 1,024-point k-mesh for the density of states, spin-polarised): 49 s on 16 vCPUs (Intel Xeon).", "r²SCAN+SOC single point with density of states (12 atoms, 128 k-points, 1,024-point k-mesh for the density of states): 2.5 min on 16 vCPUs (Intel Xeon).", "Together these used 3.7 vCPU-hours."]}}